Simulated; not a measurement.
{"property": "XPS core-level shifts at a defect", "host": "germanium", "formula": "Ge", "space_group": "Fd-3m", "defect": "Si on a site of Ge next to an interstitial H", "symbol": "Si_Ge–H_i(+1)", "charge": 1, "method": "Every value is calculated by DFT, and not measured, in the plane-wave PAW program VASP 6.6.1. The cell has 216 sites, on the measured lattice (at 298 K, doi:10.1107/S0021889875010965), with one mean-value k-point, a cutoff of 410 eV, a finer grid for the density than usual and the PAW files Ge_GW, H and Si_GW. The Ge that gets a hole has Ge_d_GW instead, whose d shell is in the valence, both with the hole and without, but not in the relaxation or the table of atoms. The start is the lowest state of this charge in an earlier search of many sites, shapes and spins, in r²SCAN and HSE06. Its relaxation is in the meta-GGA r²SCAN, as a closed shell. That state's bonds, charges and core levels are used to choose at most three atoms, within 5.5 Å of the defect. On that structure, r²SCAN, the screened hybrid HSE06 and the GGA PBEsol give each one's binding energy as the difference of two total energies (ΔSCF), without and with a whole core hole. Its electron leaves the cell, the valence electrons relax, and the atoms and the other core electrons are held. The hole has no spin, and there is no spin–orbit coupling. Such an energy holds a constant of the PAW file, so only its shift is given, from a reference in the same supercell. Our own code aligns each cell with the perfect one by its far atoms' core levels, and takes out the potential of a charged defect's images, as Kumagai and Oba's point charges (Phys. Rev. B 89, 195205) in the crystal's calculated static permittivity. Bader charges are from critic2, with the smooth valence density summed in the whole density's basins, so they can differ from all-electron ones. The warm-ups start from neutral atoms' density, which in a charged cell draws a harmless warning from VASP's mixer (BRMIX).", "definitions": "A positive shift is to a higher binding energy. It's that between two peaks of one sample, with one Fermi level, in the limit of few defects. A defect that moves the Fermi level also moves all the peaks together, which isn't counted. A charged defect's own potential is counted, with no screening by free carriers or by a nearby defect of the other sign. The initial-state part is from the Kohn–Sham core level in the ground state, and the screening part is the rest, which is negative where the electrons screen the hole better than at the reference. The final state is the one that an SCF with a closed shell reached, and there are no satellites, widths or intensities. Few atoms lie beside a dilute defect, so a shift doesn't show that its peak could be seen. A small v is a vacancy.", "lab_check": "This method missed its lab check, whose mark was a mean miss of 25%. On 36 shifts of a host's atom with one or two known bonds changed, r²SCAN's mean miss was 0.63 eV, or 56% of the measured shifts' mean size (59% in HSE06 and 52% in PBEsol). Of the 34 that were measured at 0.3 eV or more, it gave 33 the right sign and 1 almost no shift, but it gave the smaller shift of Si–H in silicon the wrong sign. All are lines of O, C, Si, Ge or As, so no metal's line was checked, and none was measured at a lone defect in a bulk crystal. They are of the same bond at a surface, at an interface or in a film, where its strain, screening and charge differ. Our shift was too large in 13 of the 14 where our defect was charged (mostly O–H), and too small in 15 of the 22 where it was neutral. On 6 shifts between two forms of a guest, mostly in heavily doped or implanted samples, r²SCAN's mean miss was 2.55 eV (89%), with every sign right. Most of that miss is from two shifts in SiO₂ between forms of opposite charge, which it made about 2.5 times too large.", "known_error": "In our tests in r²SCAN, a cell about twice as large moved 35 shifts at 16 charged defects by a mean 0.02 eV (1.5% of their mean size) and at most 0.08, and 12 shifts at 6 neutral ones by a mean 0.04 eV (6%) and at most 0.15, at a deep defect in silicon. A cutoff of 600 eV with harder PAW files for the light elements moved 20 shifts by a mean 0.01 eV (0.7%). Like atoms' core levels in the perfect cells differ by up to 0.04 eV, and mostly by under 0.01, so a shift of under 0.1 eV means little. Searching 61 defects again, with three times the random moves, found a lower state at 7 of their 183 stable charges (4%).", "notes": ["H has no core level.", "With one k-point, atoms that should be alike beside a deep defect in silicon can differ in their places and shifts, and the most shifted of them is the one given. This host's narrow gap probably gives it the same error.", "In our tests on a few gas molecules, the frozen core of this PAW file for Si made Si 2p shifts about 10% larger than all-electron ΔSCF's in PySCF with bonds to F or Cl, and about 20% with bonds to O."], "lines": [{"line": "Si 2p", "atom": "Si2", "which": "the defect's own Si", "neighbours_in_r²SCAN": "1 H at 1.57 Å and 3 Ge at 2.39 Å", "Bader_charge_in_r²SCAN_e": 0.64, "against": "the line of Si_Ge(0) in the same crystal", "no_value": {"r²SCAN": "With the core hole, the far atoms feel about half of the usual charge or less, by a rough test of ours. So unless a filled defect level is only polarised, the valence band may have given the defect much of an electron, leaving a hole spread over the cell, whose energy this cell can't give."}}, {"line": "Ge 2p", "atom": "Ge3", "which": "the Ge whose bonds the defect changes most, or one of several such, which is on or near a site of its own, 1.7 Å from the nearest part of the defect", "neighbours_in_r²SCAN": "1 H at 1.69 Å and 3 Ge at 2.43 Å", "Bader_charge_in_r²SCAN_e": 0.19, "against": "the line of Ge in the perfect crystal", "no_value": {"r²SCAN": "With the core hole, the far atoms feel about half of the usual charge or less, by a rough test of ours. So unless a filled defect level is only polarised, the valence band may have given the defect much of an electron, leaving a hole spread over the cell, whose energy this cell can't give."}}], "structure_in_r²SCAN": {"shape": "One H lies between the sites, with 1 Si at 1.57 Å and 1 Ge at 1.69 Å. One Si lies 0.38 Å from a 4-fold site of Ge, with 1 H at 1.57 Å and 3 Ge at 2.39 Å. Those two atoms are 1.57 Å apart.", "largest_force_eV_per_Å": 0.03, "triplet_above_the_closed_shell_at_this_structure_and_k_point_eV": 0.63, "nearest_and_most_shifted_atoms": {"columns": "atom, x, y and z (Å from the defect's middle), Bader charge (e), and initial-state shift (eV; Ge 2p and Si 2p) from its own site in the perfect crystal, or for one of the defect's own atoms from its reference. The initial-state shifts of Ge are rough here, with the d shell frozen, which has moved them by up to 0.6 eV, or more than their size", "rows": ["H1 0.451 -0.458 -0.452 -0.58 –", "Si2 -0.451 0.459 0.453 +0.64 +0.62", "Ge3 1.438 -1.421 -1.437 +0.19 +0.79", "Ge4 1.175 1.696 1.686 -0.08 +0.21", "Ge5 -1.684 1.696 -1.173 -0.08 +0.21", "Ge6 -1.687 -1.167 1.689 -0.08 +0.21", "Ge7 -0.264 -2.651 -2.661 -0.01 +0.28", "Ge8 2.663 -2.651 0.266 -0.01 +0.29", "Ge9 2.664 0.285 -2.663 -0.01 +0.29", "Ge10 -3.093 0.263 3.095 +0.00 +0.18", "Ge11 -0.249 3.105 3.094 +0.00 +0.17", "Ge12 -3.092 3.106 0.251 +0.00 +0.17", "Ge13 -3.067 -2.575 0.227 +0.01 +0.24", "Ge14 -3.064 0.236 -2.584 +0.01 +0.24", "Ge15 -0.225 -2.575 3.070 +0.01 +0.24", "Ge16 2.586 0.236 3.067 +0.01 +0.24", "Ge17 2.587 3.080 0.225 +0.01 +0.24", "Ge18 -0.223 3.079 -2.585 +0.01 +0.24"]}, "references": {"Si_Ge(0)": "One Si lies on a 4-fold site of Ge, with 4 Ge at 2.41 Å."}, "primitive_cell_Å": ["0.0000 2.8289 -2.8289", "-2.8285 -2.8288 0.0000", "0.0000 2.8289 2.8289"], "supercell_matrix": [[3, 6, 3], [3, 0, 3], [3, 0, -3]], "nearest_image_Å": 17}, "run_times": ["r²SCAN relaxation in VASP, with core levels and a triplet's single point, 2 runs (216 to 217 atoms): 640 to 1,209 s each on 16 vCPUs (AMD EPYC).", "r²SCAN relaxation of the perfect cell in VASP, with core levels (216 atoms): 403 s on 16 vCPUs (AMD EPYC).", "r²SCAN single point in VASP, and its Bader charges in critic2, 3 runs (216 to 217 atoms): 745 to 1,007 s each on 16 vCPUs (AMD EPYC).", "r²SCAN single points without a core hole and with each, in VASP, from a semilocal warm-up, 4 runs (216 to 217 atoms): 580 to 1,302 s each on 16 vCPUs (AMD EPYC)."]}